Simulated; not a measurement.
{"formula": "CaAg4Sn12", "space_group": "Im-3", "property": "Mössbauer parameters", "of": {"nucleus": "119Sn"}, "method": {"name": "r²SCAN", "program": "dft", "known_error": "In our tests its isomer shifts missed 27 measured ones by 0.12 mm/s on average, and its splittings were typically a quarter off, and too large for tin(II)."}, "notes": ["The parameters are for atoms at rest. Velocities are for the γ ray of 23.87 keV. The splitting has the sign of eQVzz, for the excited level's tabulated quadrupole moment Q of −132 mb (Stone, IAEA, INDC(NDS)-0833, 2021).", "The isomer shift is against CaSnO₃ or SnO₂, from the density at the nucleus by a straight line that is fitted to the measured shifts of 27 sites. How well it ranks similar crystals hasn't been tested.", "Spin–orbit coupling is left out, which can move the gradients at and beside Sn. In our tests it moved some heavy elements' by next to nothing, and Bi's in Bi₂Se₃ by over half.", "The remaining notes are on the crystal's structure and ground state.", "r²SCAN puts grey tin, the reference for Sn, about 0.1 eV per atom too far below white tin, the metal (against the real difference in Mehl et al., arXiv:2010.07168). So a metal's formation energy can be about 0.1 eV too high for each Sn atom, as our fit to measured intermetallics also finds, with a wide scatter. That changes its energy above the hull only where elemental Sn is a competing phase."], "values": {"sites": {"Sn": {"isomer_shift_mm_per_s": 2.35, "quadrupole_splitting_mm_per_s": 0.53, "Vzz_1e21_V_per_m2": -5.93, "asymmetry": 0.69, "Vzz_axis": "towards a neighbouring Sn"}}}, "structure": {"cell": {"a": 9.672}, "sites": [["Ca", "2a", 0, 0, 0], ["Ag", "8c", 0.25, 0.25, 0.25], ["Sn", "24g", 0, 0.1551, 0.3495]], "relaxed_in": "r²SCAN", "starting_structure": "a guess, made by putting other elements into a known structure and scaling its cell"}, "ground_state": {"method": "r²SCAN", "program": "dft", "energy_above_hull_meV_per_atom": 153, "magnetic_order": "none"}, "notes_on_the_results": {"notes": ["By Löwdin's projections, Sn's valence shell holds 1.58 s and 2.63 p electrons, of which the p orbital along the axis of Vzz holds 0.92 electrons, and the two across it 0.86 each on average. These counts move charge from anions to cations, so they compare only between sites with like neighbours, and to about 0.03 electron. In our tests an imbalance of under 0.2 electron followed the gradient poorly. In a few test crystals an s electron was worth about +3.6 mm/s of shift, and a p electron −0.4."]}, "run_times": {"this_property": ["r²SCAN single point with electric field gradients (17 atoms, 8×8×8 k-mesh): 9 s on 16 vCPUs (AMD EPYC).", "r²SCAN single point with electric field gradients (17 atoms, 6×6×6 k-mesh): 17 s on 4 vCPUs (AMD EPYC).", "r²SCAN single point (17 atoms, 6×6×6 k-mesh): 50 s on 4 vCPUs (Intel Xeon).", "Together these used 6.9 vCPU-minutes."]}}